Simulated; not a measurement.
{"formula": "K5Y2Si4O13F", "space_group": "P2_1/m", "property": "band gap", "method": {"name": "HSE06, without phonons or spin–orbit coupling, but for the values that name the coupling", "program": "dft"}, "notes": ["Coordinates of k are in the reciprocal axes of the conventional cell."], "values": {"band_gap_eV": 6.17, "gap_type": "indirect, but nearly direct", "valence_top_at": "zone-boundary point k = (0.5, 0, −0.5)", "conduction_bottom_at": "Γ", "least_direct_gap_eV": 6.19, "least_direct_gap_at": "Γ", "band_gap_with_spin_orbit_eV": 6.17}, "structure": {"cell": {"a": 7.145, "b": 5.779, "c": 17.972, "beta": 92.45}, "sites": [["K", "2e", 0.0246, 0.25, 0.2502], ["K", "2e", 0.2932, 0.25, 0.6838], ["K", "2e", 0.2984, 0.25, 0.4949], ["K", "2e", 0.6284, 0.25, 0.8049], ["K", "2e", 0.7687, 0.25, 0.0107], ["Y", "2e", 0.0944, 0.25, 0.8691], ["Y", "2e", 0.8303, 0.25, 0.6099], ["Si", "2e", 0.2129, 0.25, 0.0766], ["Si", "2e", 0.4615, 0.25, 0.3261], ["Si", "2e", 0.5836, 0.25, 0.168], ["Si", "2e", 0.8362, 0.25, 0.4166], ["O", "2e", 0.1806, 0.25, 0.9865], ["O", "2e", 0.431, 0.25, 0.2343], ["O", "2e", 0.446, 0.25, 0.0917], ["O", "2e", 0.6891, 0.25, 0.3413], ["O", "2e", 0.7195, 0.25, 0.4921], ["O", "4f", 0.0441, 0.5161, 0.5929], ["O", "4f", 0.1268, 0.0179, 0.1126], ["O", "4f", 0.2931, 0.5173, 0.8283], ["O", "4f", 0.3739, 0.0146, 0.3558], ["F", "2e", 0.9592, 0.25, 0.742]], "relaxed_in": "r²SCAN", "starting_structure": "a calculated one from the Materials Project"}, "ground_state": {"method": "r²SCAN", "program": "dft", "energy_above_hull_meV_per_atom": 0, "band_gap_eV": 5.17, "magnetic_order": "none"}, "notes_on_the_results": {"notes": ["Spin–orbit coupling doesn't change the gap in r²SCAN on this structure, and so is taken not to change HSE06's."], "on_the_method": {"known_error": "In our tests on 19 crystals other than halides to which it gave over 6 eV, HSE06 missed the measured gap, mostly an edge of absorption, by 0.65 eV on average, and was usually too narrow."}}, "run_times": {"this_property": ["HSE06 single point with band energies (50 atoms, 8 k-points, bands at 4 k-points): 36 s on 32 vCPUs (AMD EPYC).", "r²SCAN+SOC single point with band energies (50 atoms, 12 k-points, with a search for the band edges over many further k-points): 37 s on 16 vCPUs (AMD EPYC).", "Together these used 29 vCPU-minutes.", "Of these, the runs added for a study of the band edges with spin–orbit coupling (methods run: r²SCAN+SOC) used 9.9 vCPU-minutes.", "A calculation may also rest on runs that weren't added for it."]}}